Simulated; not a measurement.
{"formula": "TlRh(SO4)2", "space_group": "C2/m", "property": "electric field gradients and quadrupole couplings", "method": {"name": "r²SCAN", "program": "dft", "known_error": "In our tests on 74 crystals, 83 quadrupole couplings of various elements lay typically 10% from the measured ones, and within 25% four times in five, though small ones can be far off."}, "notes": ["The gradients are for atoms at rest. Vzz is the tensor's principal value of largest size. A coupling is the size of eQVzz/h, for the isotope's tabulated quadrupole moment Q (Stone, IAEA, INDC(NDS)-0833, 2021). A site's number counts its element's sites in the structure's order.", "Spin–orbit coupling is left out, which can move the gradients at and beside Tl. In our tests it moved some heavy elements' by next to nothing, and Bi's in Bi₂Se₃ by over half.", "We haven't compared a gradient at Tl with measurement, so the known error doesn't cover it.", "The remaining notes are on the crystal's structure and ground state.", "In our tests on compounds of Rh, Ir, Pd, Pt or Au with oxygen or a halogen, the gap in r²SCAN was typically 30 to 50% narrower than HSE06's, which may itself be too wide."], "structure": {"cell": {"a": 7.998, "b": 5.195, "c": 8.225, "beta": 97.64}, "sites": [["Tl", "2a", 0, 0, 0], ["Rh", "2c", 0, 0, 0.5], ["S", "4i", 0.3823, 0, 0.6875], ["O", "4i", 0.2548, 0, 0.5397], ["O", "4i", 0.3184, 0, 0.8441], ["O", "8j", 0.0071, 0.2667, 0.3196]], "relaxed_in": "r²SCAN", "starting_structure": "a calculated one from the Alexandria database"}, "values": {"sites": {"Tl": {"Vzz_1e21_V_per_m2": -7.85, "asymmetry": 0.65}, "Rh": {"Vzz_1e21_V_per_m2": 1.64, "asymmetry": 0.51}, "S": {"Vzz_1e21_V_per_m2": -2.56, "asymmetry": 0.24, "isotope": "33S", "quadrupole_coupling_size_MHz": 4.3, "highest_NQR_line_MHz": 2.17}, "O1": {"Vzz_1e21_V_per_m2": 15.4, "asymmetry": 0.5, "Vzz_axis": "at 12° to its shortest bond (to S)", "isotope": "17O", "quadrupole_coupling_size_MHz": 9.52, "highest_NQR_line_MHz": 2.73}, "O2": {"Vzz_1e21_V_per_m2": 12.8, "asymmetry": 0.14, "Vzz_axis": "towards a neighbouring S", "isotope": "17O", "quadrupole_coupling_size_MHz": 7.9, "highest_NQR_line_MHz": 2.36}, "O3": {"Vzz_1e21_V_per_m2": 15.0, "asymmetry": 0.54, "Vzz_axis": "at 12° to its shortest bond (to S)", "isotope": "17O", "quadrupole_coupling_size_MHz": 9.31, "highest_NQR_line_MHz": 2.66}}}, "ground_state": {"method": "r²SCAN", "program": "dft", "energy_above_hull_meV_per_atom": 0, "magnetic_order": "none"}, "notes_on_the_results": {"notes": ["By Löwdin's projections, O1's p orbital along the axis of Vzz holds 1.42 electrons, and the two across it 1.78 each on average; O2's p orbital along the axis of Vzz holds 1.44 electrons, and the two across it 1.75 each on average; O3's p orbital along the axis of Vzz holds 1.41 electrons, and the two across it 1.77 each on average. These counts move charge from anions to cations, so they compare only between sites with like neighbours, and to about 0.03 electron. In our tests such counts followed large changes of a gradient, but not always those of about 10%."]}, "run_times": {"this_property": ["r²SCAN single point with electric field gradients (12 atoms, 256 k-points): 25 s on 4 vCPUs (Intel Xeon).", "r²SCAN single point (12 atoms, 256 k-points): 32 s on 4 vCPUs (Intel Xeon).", "Together these used 3.8 vCPU-minutes."]}}